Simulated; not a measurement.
{"reaction": "TiCl3(O2CH) → TiHCl3 + CO2", "what": "β-Hydride elimination from O2CH in trichloro(formato)titanium, in the gas", "ligands": {"O2CH": "formato"}, "about": "Each species is calculated as one uncharged molecule in vacuum, in its lowest form found, whatever its form in a real solid, liquid or vapour. Molecules are chosen to fill series, and some have never been made.", "series": ["β-Hydride elimination from O2CH in MCl3(O2CH), in the gas", "β-Hydride elimination from X in TiCl3X, in the gas"], "method": {"program": "The DFT code, in Gaussian basis sets, with all electrons and scalar relativity (X2C).", "structures": "Shapes, conformers and spins were searched with the learned potential OrbMol-v2. The lowest few of each spin were then relaxed in PBE0-D3(BJ), which also gave the harmonic vibrations. That used x2c-TZVPPall on C and H, and the energies' basis on other atoms.", "energies": "Single points on those structures, each with a search for lower electronic states, in x2c-TZVPPall (quadruple zeta from K on) with added diffuse functions, and with no counterpoise correction. Open shells are unrestricted, and so is a singlet where that lowers it. Each species has the spin that is lowest in ωB97M-V, which is the main method. ωB97M(2) is a double hybrid.", "CCSD(T)": "On restricted Hartree–Fock orbitals, in x2c-TZVPPall, plus MP2's change on going to x2c-QZVPPall with added diffuse functions. Hf to Hg instead have cc-pwCVTZ-PP and cc-pwCVQZ-PP, with core potentials. The valence is correlated, with any shells just under it, and the rest is frozen. It isn't extrapolated to a complete basis.", "thermal_terms": "An ideal gas at 1 bar, of rigid rotors with PBE0-D3(BJ)'s unscaled harmonic vibrations. The entropy of modes under about 100 cm⁻¹ is damped by Grimme's formula. Only one conformer counts, so entropies and free energies of floppy molecules are rough. All the methods share these terms, and the spin–orbit shift.", "charges_and_bond_orders": "Intrinsic charges and spin populations come from the DFT code's own form of intrinsic atomic orbitals, and bond orders are Wiberg–Mayer indices in similar orbitals.", "spin_orbit_coupling": "Only degenerate radicals' first-order lowering is counted, from their PBE0 orbitals, or for a free atom from the DFT code's built-in PBE atom."}, "check_against_measurements": "This kind of step is unchecked, as the check had no such case. On 16 measured enthalpies of reductive elimination (of H2, CH4, SiH4 or a halogen, mostly from groups 13 and 14), ωB97M-V is off by a mean of 11 kJ/mol (3.7%), and passes the marks that were set beforehand.", "check_of_the_search": "Of 139 random reactions that were searched again, with 2.5 times the effort and other random starts, 0 of 263 species and 2 of 32 saddles came out over 4 kJ/mol lower. The largest fall in a barrier was 41 kJ/mol (13%). The reaction enthalpies moved by a mean of 0.1 kJ/mol (0.04%). That leaves out 1 whose repeat hadn't ended.", "products_less_reactants": {"enthalpy_at_298_K_kJ_per_mol": {"ωB97M-V": 121.0, "PBE0-D3(BJ)": 130.8, "r²SCAN-D4": 139.0, "ωB97M(2)": 131.7, "CCSD(T)": 132.9}, "agreement": "The 5 values agree on its sign. They span 18 kJ/mol, or 15% of ωB97M-V's.", "its_parts_kJ_per_mol": {"ωB97M-V electronic energy": 135.1, "spin–orbit shift": 0.0, "PBE0-D3(BJ) zero-point energy": -15.6, "heating to 298 K": 1.4}, "PBE0-D3(BJ)_entropy_at_298_K_J_per_mol_K": 146, "ωB97M-V_Gibbs_energy_at_1_bar_kJ_per_mol": {"298 K": 77, "500 K": 47, "700 K": 16}, "D3(BJ)_dispersion's_part_of_PBE0's_value_kJ_per_mol": 9.2}, "barrier": {"path": "One step, in the reactant's spin, in which a hydrogen moves from the ligand's β carbon to the centre, through a four-membered ring. No other mechanism was searched, and one may be faster.", "search": "It's the lowest found in 16 tries with the learned potential OrbMol-v2, refined in PBE0-D3(BJ). It was followed downhill to both sides in PBE0-D3(BJ) too.", "check_against_measurements": "This reaction counts as unchecked, as the check had too few cases like it. A check on 9 measured activation energies (of β-hydride elimination from alkyls of B, Al and Ga, and of the decay of SiH4, Si2H6 and GeH4) missed its marks, as only 5 gave a saddle in PBE0. With ωB97M-V added for such saddles, 9 of the same cases give one, and ωB97M-V is off by a mean of 10 kJ/mol (6.3%), and most on Si2H6, whose saddle lies under its products. Its changes between like molecules are 83% off, and too few are clear for a verdict.", "from_the_separate_reactants_to_the_saddle_without_tunnelling": {"enthalpy_at_298_K_kJ_per_mol": {"ωB97M-V": 149.4, "PBE0-D3(BJ)": 147.1, "r²SCAN-D4": 146.5, "ωB97M(2)": 153.0, "CCSD(T)": 156.8}, "agreement": "The 5 values agree on its sign. They span 10 kJ/mol, or 7% of ωB97M-V's.", "its_parts_kJ_per_mol": {"ωB97M-V electronic energy": 162.5, "spin–orbit shift": 0.0, "PBE0-D3(BJ) zero-point energy": -12.7, "heating to 298 K": -0.4}, "PBE0-D3(BJ)_entropy_at_298_K_J_per_mol_K": -1, "ωB97M-V_Gibbs_energy_at_1_bar_kJ_per_mol": {"298 K": 150, "500 K": 150, "700 K": 150}, "D3(BJ)_dispersion's_part_of_PBE0's_value_kJ_per_mol": -0.5}, "saddle_in_PBE0-D3(BJ)": {"imaginary_wavenumber_cm⁻¹": 313, "breaking": [{"bond": "C–H", "length_Å": 1.782, "order": 0.18}, {"bond": "Ti–O", "length_Å": 2.181, "order": 0.29}], "forming": [{"bond": "Ti–H", "length_Å": 1.723, "order": 0.63}], "moving_hydrogen's_intrinsic_charge_e": -0.2, "centre's_intrinsic_charge_e": 1.17, "atoms_Å": "Ti 0.000 0.000 0.000; Cl 0.414 -1.982 -0.789; Cl -0.503 1.186 -1.757; Cl 1.793 0.519 1.124; O -1.151 1.379 1.237; C -1.943 0.605 1.688; O -2.826 0.172 2.291; H -1.277 -0.806 0.829"}}, "rates": {"method": "Transition-state theory for this one path, with no tunnelling or recrossing. It's capped where the step or its reverse would outrun the collisions of hard spheres 5 Å across. It's the forward rate alone, in the high-pressure limit, so a small molecule at a reactor's pressure can be far slower, and a surface far faster. The rates aren't checked against measurements, and an error of 10 kJ/mol changes one 8-fold at 300 °C. The methods share their entropies, whose error can be tenfold too, and isn't in the spread.", "200 °C": {"log10_of_the_rate_per_s": {"ωB97M-V": -3.5, "PBE0-D3(BJ)": -3.3, "r²SCAN-D4": -3.2, "ωB97M(2)": -4.0, "CCSD(T)": -4.4}, "spread_across_methods_in_powers_of_ten": 1.1, "in_ωB97M-V": {"set_by": "the saddle", "ΔH_kJ_per_mol": 149, "log10_of_the_prefactor_of_exp(−ΔH/RT)_per_s": 12.9}}, "300 °C": {"log10_of_the_rate_per_s": {"ωB97M-V": -0.6, "PBE0-D3(BJ)": -0.4, "r²SCAN-D4": -0.3, "ωB97M(2)": -0.9, "CCSD(T)": -1.3}, "spread_across_methods_in_powers_of_ten": 0.9, "in_ωB97M-V": {"set_by": "the saddle", "ΔH_kJ_per_mol": 149, "log10_of_the_prefactor_of_exp(−ΔH/RT)_per_s": 13.0}}, "400 °C": {"log10_of_the_rate_per_s": {"ωB97M-V": 1.5, "PBE0-D3(BJ)": 1.7, "r²SCAN-D4": 1.7, "ωB97M(2)": 1.2, "CCSD(T)": 0.9}, "spread_across_methods_in_powers_of_ten": 0.8, "in_ωB97M-V": {"set_by": "the saddle", "ΔH_kJ_per_mol": 149, "log10_of_the_prefactor_of_exp(−ΔH/RT)_per_s": 13.0}}}, "species": [{"species": "TiCl3(O2CH)", "name": "trichloro(formato)titanium", "formula": "CHCl3O2Ti", "spin": "singlet", "starts_relaxed": {"by the learned potential": 24, "by DFT, until clearly higher": 3}, "in_PBE0-D3(BJ)": {"bonds_to_the_centre": [{"ligand": "Cl", "count": 2, "distances_Å": {"Ti–Cl": 2.169}, "bond_order": 1.09, "relaxed_force_constant_N_per_m": 248, "ligand's_intrinsic_charge_e": -0.29}, {"ligand": "Cl", "count": 1, "distances_Å": {"Ti–Cl": 2.183}, "bond_order": 1.06, "relaxed_force_constant_N_per_m": 242, "ligand's_intrinsic_charge_e": -0.3}, {"ligand": "O2CH", "count": 1, "binds": "by 2 of its 2 possible donor atoms", "distances_Å": {"Ti–O": [2.014, 2.129]}, "sum_of_those_bonds'_orders": 0.87, "ligand's_intrinsic_charge_e": -0.42}], "angles_degrees": {"Cl–Ti–Cl": [103, 113], "Cl–Ti–O": [89, 92, 121, 152], "O–Ti–O": [63]}, "centre's_charge_e": {"intrinsic": 1.3, "Bader": 2.16}, "dipole_moment_D": 2.63, "highest_filled_level_eV": -9.21, "orbital_gap_eV": 5.52, "zero_point_energy_kJ_per_mol": 74.5, "entropy_at_298_K_J_per_mol_K": 403, "strongest_harmonic_infrared_bands_[cm⁻¹,km/mol]": [[461, 165], [483, 132], [512, 179], [1426, 144], [1611, 163]], "atoms_Å": "Ti 0.000 0.000 0.000; Cl 0.504 -1.927 -0.858; Cl -0.775 1.394 -1.469; Cl 1.958 0.841 0.475; O -0.518 0.157 1.940; C -1.672 -0.331 1.716; O -1.952 -0.653 0.545; H -2.383 -0.457 2.539"}}, {"species": "TiHCl3", "name": "trichlorohydridotitanium", "formula": "HCl3Ti", "spin": "singlet", "starts_relaxed": {"by the learned potential": 16, "by DFT, until clearly higher": 3}, "in_PBE0-D3(BJ)": {"bonds_to_the_centre": [{"ligand": "H", "count": 1, "distances_Å": {"Ti–H": 1.659}, "bond_order": 0.88, "relaxed_force_constant_N_per_m": 193, "ligand's_intrinsic_charge_e": -0.21}, {"ligand": "Cl", "count": 3, "distances_Å": {"Ti–Cl": 2.163}, "bond_order": 1.07, "relaxed_force_constant_N_per_m": 265, "ligand's_intrinsic_charge_e": -0.32}], "angles_degrees": {"Cl–Ti–Cl": [115, 116], "Cl–Ti–H": [103]}, "centre's_charge_e": {"intrinsic": 1.16, "Bader": 1.99}, "dipole_moment_D": 0.17, "highest_filled_level_eV": -9.65, "orbital_gap_eV": 6.21, "zero_point_energy_kJ_per_mol": 27.7, "entropy_at_298_K_J_per_mol_K": 336, "strongest_harmonic_infrared_bands_[cm⁻¹,km/mol]": [[114, 4], [404, 9], [452, 59], [573, 292], [1842, 123]], "atoms_Å": "Ti 0.000 0.000 0.000; H 0.394 -1.609 0.091; Cl 0.156 0.405 -2.119; Cl 1.512 0.925 1.239; Cl -2.007 0.037 0.805"}}, {"species": "CO2", "name": "carbon dioxide", "formula": "CO2", "smiles": "O=C=O", "spin": "singlet"}], "run_times": ["search over shapes, conformers and spins, with the learned potential OrbMol-v2, 3 runs (3 to 8 atoms): 7 to 34 s each on 4 vCPUs (AMD EPYC).", "PBE0-D3(BJ) relaxations and vibrations, in the DFT code, 3 runs (3 to 8 atoms): 24 to 700 s each on 4 vCPUs (AMD EPYC).", "single points in four functionals, with PBE0's charges and bond orders, in the DFT code, 4 runs (3 to 8 atoms): 18 to 161 s each on 4 vCPUs (AMD EPYC).", "CCSD(T) in a triple-zeta basis, and MP2 in a quadruple-zeta one, in the DFT code, 2 runs (8 atoms): 65 to 74 s each on 16 vCPUs (AMD EPYC).", "CCSD(T) in a triple-zeta basis, and MP2 in a quadruple-zeta one, in the DFT code (5 atoms): 16 s on 8 vCPUs (AMD EPYC).", "CCSD(T) in a triple-zeta basis, and MP2 in a quadruple-zeta one, in the DFT code (3 atoms): 6 s on 4 vCPUs (AMD EPYC).", "search for the saddle point, with the learned potential OrbMol-v2 (8 atoms): 93 s on 4 vCPUs (AMD EPYC).", "PBE0-D3(BJ) saddle search and vibrations, in the DFT code (8 atoms): 573 s on 4 vCPUs (AMD EPYC)."]}